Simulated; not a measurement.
{"step": "Hf(N(CH3)2)2Cp(NH)* → Hf(N(CH3)2)2CpN* + H*", "abbreviations": {"Cp": "cyclopentadienyl, C5H5"}, "face": "HfN(100)", "about": "Part of a network of reactions for the thermal atomic layer deposition of HfN on itself. The slab was cut from the crystal at rev-vdW-DF2's lattice (a = 4.529 Å), and is 6.9 Å thick, with its lowest 50% of atoms held and Hf and N outermost. In rev-vdW-DF2 it had the lowest surface energy of 6 endings with the film's own formula, of 6 low-index faces that aren't polar, each in its smallest cell. In rev-vdW-DF2's tests of this slab with Cl, CO and an adatom, a finer k-mesh than the energies' moved an energy of adsorption by up to 0.02 eV (1.1%), a wider cell (where the site was the same) by 0.01 eV (0.6%), and more held layers by 0.07 eV (3.0%), where the percentages are of those energies' mean size. Its low work function can bring the program's warning of density in the vacuum, but 7.5 Å more vacuum moved the energies of NH₃, NH₂ and Br by at most 0.001 eV (0.1% of their binding). Vibrations are taken on a rigid slab, so by the reduced mass the stretch of a bond to one of its N, other than H's, can be a quarter or more too low.", "method": "Plane-wave PAW DFT in our DFT code. rev-vdW-DF2 made the structures and vibrations, from starts that learned potentials proposed, and r²SCAN+rVV10, optB88-vdW and RPBE are single points on those structures. optB88-vdW is close kin to rev-vdW-DF2, so their agreement shows little, and RPBE has no dispersion, so it binds large fragments too weakly. A star marks what is adsorbed. Each fragment is alone in its cell on a clean face, where a film that grows is crowded and rough. Energies are electronic, with no zero-point energy unless they say so. The slab is Hf60N60, with its lowest 60 atoms held, in a cell of 1.54 nm² by 27.5 Å, with a dipole correction. Its k-mesh is 2×2 shifted for structures and 3×3 shifted for energies, which are extrapolated from a Gaussian smearing of 0.2 eV. Each energy had a search for lower electronic states. rev-vdW-DF2's also tested for a magnet, and the other methods have spin only where it found one. Wavenumbers are with the slab held still, so by the reduced mass the stretch of a bond to one of its atoms is too low, by up to about half where that atom is much the lighter. Reactants and products are each at their lowest found, and apart, from runs that aren't among those timed here. Atoms count as bonded within 1.22 times the sum of their covalent radii plus 0.1 Å, and hollows of different stacking aren't told apart.", "search": "The learned potential PET-MAD began 18 scans and 40 guesses with the bonds half made, and refined the lowest, which it also tried at 24 other places. Another learned potential climbed from 32 copies of the lowest tops. A second search began from a low pose of Hf(N(CH3)2)2Cp(NH)* that DFT had relaxed. DFT tried 4 of the lowest paths, and a lower one may exist. Moves between sites and conformers are taken to be faster than the step. One calculator jumped between all these structures, which is the likely cause of any warning on its trajectory's energy.", "known_errors": ["Against 15 barriers of small molecules on Ru, Rh, Ir and NiAl, derived from measurements (three are those of functionals that match molecular beams, one of them RPBE), the mean absolute error was 0.41 eV (46% of the mean size) in rev-vdW-DF2, 0.50 (55%) in r²SCAN+rVV10, 0.35 (39%) in optB88-vdW and 0.16 (18%) in RPBE. On average rev-vdW-DF2 put the 7 from the gas 0.56 eV (77%) too low, the 5 splittings on the surface 0.29 eV (31%) too low and the 3 recombinations 0.28 eV (22%) too high. In rev-vdW-DF2, 29 differences between them of over 0.2 eV (0.87 on average) were 58% off, and 86% had the right sign. So rev-vdW-DF2 missed our pass mark (0.2 eV and 25%, with differences under 50% off and 85% right in sign). RPBE met it. Trends between faces are barely tested. No measured case had a halogen, a precursor or a large ligand, or was on Mo or a silicide.", "In all 26 whole reactions that were checked against tabulated enthalpies (of metal halides, carbonyls and RuO₄), all four methods put the way from the gaseous precursor to the film too far uphill, by a mean 1.6 to 1.9 eV a molecule (47% to 57% of the mean size). Their spread doesn't show this error, and how it's shared among the steps is unknown.", "A random 162 steps were searched again on PET-MAD alone, about three times as hard and from another seed. In rev-vdW-DF2 its top was over 0.1 eV lower (about 14% of a typical barrier) in 24, and that much higher in 11. Only 10 of the lower ones were converged saddles that lead to the products, and those were at most 0.5 eV lower.", "As a test of the program alone, VASP made r²SCAN+rVV10 single points on the same structures for 1099 steps of smaller fragments without spin. Its barriers differed from our DFT code's by a mean 0.004 eV (0.6% of their mean size), and by at most 0.03."], "outcome": "The top is a saddle that was converged on DFT's forces, with a negative curvature along its mode. DFT relaxations from its two sides gave the structures before and after it. Those could stop at 0.05 eV/Å, so either may be a shelf and no true minimum.", "top_above_the_reactants_eV": {"r²SCAN+rVV10": 2.23, "optB88-vdW": 2.19, "RPBE": 2.03}, "reaction_energy_eV": {"rev-vdW-DF2": 0.43, "r²SCAN+rVV10": 0.25, "optB88-vdW": 0.28, "RPBE": 0.19, "range": "0.24 eV, 83% of their mean size (0.18 eV without RPBE)", "signs": "agree"}, "rates": {"about": "By transition-state theory, at kT/h over the highest in free energy of the top and the two sides, with no tunnelling, diffusion or count of equivalent paths. Where two fragments meet, a constant is per site, and is to be multiplied by both coverages. The adsorbate's atoms vibrate harmonically on a rigid slab, with imaginary modes and those under 50 cm⁻¹ raised to that, which understates the entropy of what is loosely bound.", "°C": [200, 300, 400], "forward": {"rev-vdW-DF2_zero_point_change_to_the_top_eV": -0.13, "rev-vdW-DF2_prefactor_over_the_top_at_300_°C_per_s": "1.6e+13", "log10_rate_constant_per_s": {"rev-vdW-DF2": [-7.9, -4.2, -1.6], "r²SCAN+rVV10": [-9.3, -5.3, -2.5], "optB88-vdW": [-8.8, -4.9, -2.2], "RPBE": [-7.1, -3.6, -1.0], "range": [2.2, 1.7, 1.5], "range_without_RPBE": [1.4, 1.1, 0.9]}}, "backward": {"rev-vdW-DF2_zero_point_change_to_the_top_eV": 0.01, "rev-vdW-DF2_prefactor_over_the_top_at_300_°C_per_s": "8.8e+12", "log10_rate_constant_per_s": {"rev-vdW-DF2": [-5.0, -1.9, 0.4], "r²SCAN+rVV10": [-8.3, -4.6, -1.9], "optB88-vdW": [-7.4, -3.9, -1.4], "RPBE": [-6.7, -3.3, -0.9], "range": [3.3, 2.7, 2.3], "range_without_RPBE": [3.3, 2.7, 2.3]}}}, "in_rev-vdW-DF2": {"apart": {"Hf(N(CH3)2)2Cp(NH)*": "Hf to 4 Hf and 1 N; N to 1 Hf (×3)", "Hf(N(CH3)2)2CpN*": "Hf to 4 Hf and 1 N; N to 1 Hf (×3)", "H*": "H to 1 Hf"}, "along_the_path": {"before": {"eV_against_the_top_on_the_structures_mesh": -1.97, "parting_N30–H31_Å": 1.02, "bonded": "Hf to 4 Hf and 1 N; N to 1 Hf (×3)"}, "top": {"eV_against_the_top_on_the_structures_mesh": 0.0, "parting_N30–H31_Å": 1.43, "bonded": "Hf to 3 Hf and 1 N; N to 1 Hf (×3); H to 1 Hf and 1 N"}, "after": {"eV_against_the_top_on_the_structures_mesh": -0.24, "parting_N30–H31_Å": 2.14, "bonded": "Hf to 3 Hf and 1 N; N to 1 Hf (×3); H to 1 Hf and 1 N"}}, "at_the_top": {"bonds_to_the_slab_Å": {"Hf1–N(s)": [2.62], "Hf1–Hf(s)": [3.24, 3.47, 3.64], "N6–Hf(s)": [2.31], "N15–Hf(s)": [2.3], "N30–Hf(s)": [2.06], "H31–N(s)": [1.28], "H31–Hf(s)": [2.09]}, "own_bonds_Å": {"Hf1–N6": 2.34, "C2–N6": 1.47, "N6–C7": 1.48, "Hf1–N15": 2.4, "C11–N15": 1.48, "N15–C16": 1.47, "Hf1–C20": 2.64, "Hf1–C22": 2.55, "C20–C22": 1.42, "Hf1–C24": 2.55, "C22–C24": 1.42, "Hf1–C26": 2.61, "C24–C26": 1.41, "Hf1–C28": 2.66, "C20–C28": 1.41, "C26–C28": 1.42, "Hf1–N30": 1.94}, "bader_charge_e": -0.97, "bader_charges_e": {"C2": 0.33, "N6": -1.19, "C7": 0.28, "C11": 0.29, "N15": -1.19, "C16": 0.31, "C20": -0.12, "C22": -0.15, "C24": -0.13, "C26": -0.14, "C28": -0.17, "N30": -1.46}, "work_function_eV": {"clean": 2.87, "with_it": 3.06}, "d_band_centre_of_the_bonded_atoms_when_clean_eV": 1.44, "largest_move_of_a_slab_atom_Å": 0.23, "wavenumbers_cm-1": "1364i 42 57 74 83 92 101 115 136 169 186 201 209 219 231 246 255 270 275 282 292 301 324 346 349 406 435 487 494 537 598 599 707 750 785 798 836 838 880 884 887 889 958 1008 1011 1014 1018 1051 1054 1060 1063 1086 1088 1107 1109 1139 1186 1189 1249 1356 1364 1371 1374 1378 1387 1404 1404 1418 1430 1433 1435 1438 1443 1445 1455 1477 2672 2731 2764 2848 2916 2921 2923 2925 2992 2994 3006 3010 3128 3136 3154 3169 3174", "structure_Å": "Hf1 0.00 0.00 2.68; C2 -1.33 3.02 2.74; H3 -0.31 3.33 2.47; H4 -2.04 3.76 2.28; H5 -1.46 3.15 3.83; N6 -1.61 1.66 2.29; C7 -2.95 1.31 2.82; H8 -3.72 1.97 2.37; H9 -3.19 0.26 2.61; H10 -3.01 1.45 3.91; C11 2.32 -2.29 2.77; H12 1.43 -2.87 2.51; H13 2.46 -2.35 3.86; H14 3.22 -2.79 2.33; N15 2.19 -0.90 2.29; C16 3.34 -0.14 2.81; H17 3.46 -0.24 3.90; H18 3.24 0.93 2.57; H19 4.30 -0.49 2.37; C20 1.11 -0.47 5.02; H21 2.13 -0.81 5.11; C22 -0.03 -1.30 4.88; H23 -0.04 -2.38 4.78; C24 -1.17 -0.46 4.89; H25 -2.20 -0.79 4.79; C26 -0.73 0.88 5.02; H27 -1.36 1.75 5.11; C28 0.69 0.88 5.09; H29 1.33 1.75 5.20; N30 -1.24 -1.32 2.00; H31 -2.26 -0.80 1.13; Hf(s) 2.30 -0.87 0.00; Hf(s) -1.57 1.52 -0.02; Hf(s) -0.74 -1.76 0.06; N(s) 0.36 0.30 0.10; N(s) -2.81 -0.48 0.03"}}, "notes": ["Whatever has over nine atoms other than H is in a wider cell than the rest. Each energy is taken against its own cell's clean slab."], "run_times": ["a search for a fragment's poses with the learned potential PET-MAD (151 atoms): 1,098 s on 16 vCPUs (Intel Xeon).", "a search for a step's saddles with the learned potential PET-MAD, 2 runs (151 atoms): 1,181 to 2,413 s each on 16 vCPUs (Intel Xeon).", "rev-vdW-DF2 search for a saddle and its ends in our DFT code, with the learned potential PET-MAD choosing the steps, 3 runs (151 atoms): 1,372 to 8,943 s each on 16 vCPUs (AMD EPYC, Intel Xeon).", "rev-vdW-DF2 relaxation of a slab in our DFT code (120 atoms): 125 s on 16 vCPUs (AMD EPYC).", "a run of our DFT code that needed more memory, 2 runs (120 to 151 atoms): 244 to 345 s each on 16 vCPUs (AMD EPYC).", "rev-vdW-DF2 single point on a slab in our DFT code, with a search for lower electronic states, 2 runs (120 to 151 atoms): 1,102 to 1,568 s each on 32 vCPUs (AMD EPYC, Intel Xeon).", "r²SCAN+rVV10 single point on a slab in our DFT code, with a search for lower electronic states, 2 runs (120 to 151 atoms): 558 to 994 s each on 16 vCPUs (Intel Xeon).", "optB88-vdW single point on a slab in our DFT code, with a search for lower electronic states, 2 runs (120 to 151 atoms): 307 to 323 s each on 16 vCPUs (AMD EPYC, Intel Xeon).", "RPBE single point on a slab in our DFT code, with a search for lower electronic states, 2 runs (120 to 151 atoms): 226 to 571 s each on 16 vCPUs (Intel Xeon).", "rev-vdW-DF2 single point on a slab in our DFT code, with a search for lower electronic states (120 atoms): 122 s on 16 vCPUs (AMD EPYC).", "searches for saddles and their ends with a learned potential, and not DFT (151 atoms): 29 s on one shared H100.", "rev-vdW-DF2 force constants of an adsorbate by finite differences in our DFT code, 6 runs (151 atoms): 1,586 to 4,236 s each on 16 vCPUs (AMD EPYC, Intel Xeon)."]}